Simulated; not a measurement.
{"formula": "MnCu4Sn", "space_group": "F-43m", "property": "magnetic moments under pressure", "method": {"name": "r²SCAN, from cells of slightly less and more volume with the shape and atoms relaxed, at 0 K", "program": "dft", "known_error": "In our tests of r²SCAN on three strongly magnetic metals, the net moment's fall with pressure was within 12% of the measured one in two of them, but three times too small in YFe₂, and in 29 crystals whose d ln m/d ln V was 1 or more, another meta-GGA found no magnetic order in half, and typically differed by a factor of two in the rest."}, "notes": ["The values leave out spin–orbit coupling.", "The remaining notes are on the crystal's structure and ground state.", "r²SCAN can give a metal moments that are too large, or that the real one lacks, and can choose the wrong order."], "values": {"log_moment_slope_with_log_volume": 0.27, "hydrostatic_bulk_modulus_GPa": 126}, "structure": {"cell": {"a": 6.924}, "sites": [["Mn", "4a", 0, 0, 0], ["Cu", "16e", 0.6256, 0.6256, 0.6256], ["Sn", "4c", 0.25, 0.25, 0.25]], "relaxed_in": "r²SCAN", "starting_structure": "a calculated one from the Materials Project"}, "ground_state": {"method": "r²SCAN", "program": "dft", "energy_above_hull_meV_per_atom": 5, "magnetic_order": "antiferromagnetic"}, "notes_on_the_results": {"notes": ["With 2% less and more volume (steps of 0.02 in ln V), and the shape and atoms relaxed, in the same magnetic order, the pressure changes by +2.64 and −2.39 GPa, which is a bulk modulus of 126 GPa.", "The integral of the spin density's size, which is 0.80 μB per atom, changes by −0.55% when squeezed and by +0.53% when stretched, so d ln m/d ln V is 0.27."]}, "run_times": {"this_property": ["r²SCAN relaxation in a fixed cell, 5 runs (12 atoms, 500 k-points, spin-polarised): from 15 s (1 step) to 28 s (3 steps) on 16 vCPUs (AMD EPYC), summing to 1.9 min."]}}